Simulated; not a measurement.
{"fragment": "CH3CHI", "formula": "C2H4I", "covered_by": "(MeCp)*, 3 in the cell, or 1.9 a nm²", "abbreviations": {"MeCp": "methylcyclopentadienyl, C6H7"}, "face": "Ir(111)", "about": "Part of a network of reactions for the thermal atomic layer deposition of Ir on itself. The slab was cut from the crystal at rev-vdW-DF2's lattice (a = 3.859 Å), and is 11.1 Å thick, with its lowest 67% of atoms held. In rev-vdW-DF2's tests of this slab with Cl, CO and an adatom, a finer k-mesh than the energies' moved an energy of adsorption by up to 0.02 eV (1.0%), a wider cell (where the site was the same) by 0.05 eV (2.3%), and more held layers by 0.06 eV (2.9%), where the percentages are of those energies' mean size.", "method": "Plane-wave PAW DFT in our DFT code. rev-vdW-DF2 made the structures and vibrations, from starts that learned potentials proposed, and r²SCAN+rVV10, optB88-vdW and RPBE are single points on those structures. optB88-vdW is close kin to rev-vdW-DF2, so their agreement shows little. RPBE has no dispersion, so it binds large fragments too weakly, to the slab and to each other. A star marks what is adsorbed. Energies are electronic, with no zero-point energy unless they say so. PET-MAD ran with D3 dispersion. The slab is Ir150, with its lowest 100 atoms held, in a cell of 1.61 nm² by 27.5 Å, with a dipole correction. Its k-mesh is 2×2 shifted for structures and 3×3 shifted for energies, which are extrapolated from a Gaussian smearing of 0.2 eV. Each energy had a search for lower electronic states. rev-vdW-DF2's also tested for a magnet, and the other methods have spin only where it found one. In a bond or a structure the slab's atoms are marked (s) and the layer's (l), and z is from the slab's highest atom under the layer alone. Atoms count as bonded within 1.22 times the sum of their covalent radii plus 0.1 Å, and hollows of different stacking aren't told apart. Wavenumbers are with the slab held still, so by the reduced mass the stretch of a bond to one of its atoms is too low, by up to about half where that atom is much the lighter. The layer is held still too, so the stretch of a heavy atom's bond to one of its light atoms can be several times too low. The layer's copies are spectators, and whatever the equation names is added to them. Every structure has that same count, which stay whole on the slab but are arranged anew, and its energy is taken against the layer alone, as its own search arranged it, which needn't be the lowest way. What is added can squeeze the spectators into the rest of a small cell, which can cost more than on a wide face at this coverage. Only a metal atom that is added, bare or in a complex, may bond to spectators, and not if one of its ligands is their like. Any other bond to one counts as another species, and so as another step. Whether such a layer would form, or last at a process's temperature, isn't tested here.", "the_layer_alone_in_rev-vdW-DF2": {"copies_by_their_bonds": {"C to 1 Ir (×5)": 3}}, "known_errors": ["Against 9 binding energies of H, O and small molecules on Ru, Rh and Ir, derived from measurements, the mean absolute error was 0.33 eV (29% of the mean size) in rev-vdW-DF2, 0.49 (43%) in r²SCAN+rVV10, 0.33 (29%) in optB88-vdW and 0.29 (25%) in RPBE. In rev-vdW-DF2, all of them were too strong. RPBE's error is mostly that of NH₃ and two alkanes, which it binds too weakly or not at all. In rev-vdW-DF2, 7 differences between them of over 0.2 eV (0.61 on average) were 25% off, and 100% had the right sign. So rev-vdW-DF2 missed our pass mark (0.2 eV and 25%, with differences under 50% off and 85% right in sign). Trends between faces are barely tested. No measured case had a halogen, a precursor or a large ligand, or was on Mo or a compound.", "That check is of clean faces. Among spectators only two values were checked, water's binding among O on Ru and CO's barrier to burning among O on Rh (with 0.44 of a layer, against the measured 0.5), and the mean absolute error was 0.18 eV (20% of the mean size) in rev-vdW-DF2, 0.33 (37%) in r²SCAN+rVV10, 0.18 (21%) in optB88-vdW and 0.27 (30%) in RPBE. These are too few for a pass.", "A lower arrangement may exist. A fragment that is no step's reactant has seldom had such a start.", "Of 161 random states and tops on covered faces, a search twice as long from another seed found one lower by over 0.1 eV for 29 (18%), by 1.12 eV at most, and only a higher one for 25. It found one for 1 of the 2 that had none.", "In 14 random cases with no spin in the narrower cells, VASP's r²SCAN+rVV10 gave the saddles' heights over their two ends within 0.008 eV of this program's on average (1.0% of their mean size), and 0.04 eV at worst."], "search": "The learned potential PET-MAD relaxed 56 starts, and then 48 changes to the lowest. Some were set aside, as it broke up (44 starts); it bonded to a spectator (3 starts); a spectator broke up (1 start). Another learned potential relaxed the lowest again. DFT relaxed 2 of the proposed structures.", "reaction": "2 CH4(g) + HI(g) → CH3CHI* + 2.5 H2(g)", "its_energy_eV": {"covered": {"rev-vdW-DF2": 0.55, "r²SCAN+rVV10": 0.45, "optB88-vdW": 0.48, "RPBE": 2.32, "range": "1.87 eV, 197% of their mean size (0.10 eV without RPBE)", "signs": "agree"}}, "in_rev-vdW-DF2": {"bonded": "C to 1 Ir; I to 1 Ir", "bonds_to_the_slab_Å": {"C5–Ir(s)": [2.03], "I7–Ir(s)": [2.73]}, "own_bonds_Å": {"C1–H2": 1.1, "C1–H3": 1.1, "C1–H4": 1.11, "C1–C5": 1.51, "C5–H6": 1.1, "C5–I7": 2.34}, "bader_charge_e": -0.1, "bader_charges_e": {"C1": 0.02, "H2": 0.02, "H3": -0.01, "H4": 0.01, "C5": -0.19, "H6": 0.02, "I7": 0.02}, "work_function_eV": {"the_layer_alone": 4.01, "with_it": 3.87}, "wavenumbers_cm-1": "37 82 90 100 186 269 276 331 491 901 948 987 1039 1212 1332 1396 1412 2888 2945 2963 2983", "to_the_nearest_spectators_Å": ["H6–H(l) 2.32", "I7–H(l) 2.53", "I7–H(l) 2.96"], "structure_Å": "C1 0.00 0.00 2.81; H2 -0.78 -0.73 2.54; H3 0.22 -0.08 3.89; H4 -0.42 1.00 2.61; C5 1.24 -0.15 1.96; H6 2.07 0.47 2.34; I7 2.20 -2.20 2.55; Ir(s) 1.22 -0.30 -0.06; Ir(s) 2.58 -2.68 -0.11; H(l) 3.92 1.86 2.56; H(l) 2.82 -4.66 2.56; H(l) 5.07 -2.89 2.55"}, "notes": ["On the clean face it relaxed to CH3CH* + I*.", "Some of the clean face's values are from a cell of another width."], "run_times": ["a search for a fragment's layers with the learned potential PET-MAD (241 atoms): 2,875 s on 16 vCPUs (AMD EPYC).", "anneals by molecular dynamics, and relaxations with a learned potential, and not DFT (189 atoms): 151 s on one shared H100.", "relaxations with a learned potential, and not DFT, 2 runs (189 to 196 atoms): 1 to 2 s each on one shared H100.", "rev-vdW-DF2 relaxation of a slab in our DFT code, 6 runs (189 to 196 atoms): 233 to 559 s each on 16 vCPUs (AMD EPYC).", "a run of our DFT code that needed more memory, 3 runs (189 to 196 atoms): 253 to 425 s each on 16 vCPUs (AMD EPYC).", "rev-vdW-DF2 single point on a slab in our DFT code, with a search for lower electronic states, 3 runs (189 to 196 atoms): 839 to 1,799 s each on 32 vCPUs (AMD EPYC).", "a search for a fragment's poses with the learned potential PET-MAD (157 atoms): 689 s on 16 vCPUs (Intel Xeon).", "a search for a fragment's poses among spectators with the learned potential PET-MAD (196 atoms): 1,302 s on 16 vCPUs (Intel Xeon).", "r²SCAN+rVV10 single point on a slab in our DFT code, with a search for lower electronic states, 2 runs (189 to 196 atoms): 563 to 792 s each on 16 vCPUs (AMD EPYC).", "optB88-vdW single point on a slab in our DFT code, with a search for lower electronic states, 2 runs (189 to 196 atoms): 238 to 266 s each on 16 vCPUs (AMD EPYC).", "RPBE single point on a slab in our DFT code, with a search for lower electronic states, 2 runs (189 to 196 atoms): 194 to 256 s each on 16 vCPUs (AMD EPYC).", "rev-vdW-DF2 single point on a slab in our DFT code, with a search for lower electronic states (189 atoms): 169 s on 16 vCPUs (AMD EPYC).", "rev-vdW-DF2 force constants of an adsorbate by finite differences in our DFT code, 2 runs (196 atoms): 1,058 to 4,007 s each on 16 vCPUs (AMD EPYC, Intel Xeon)."]}